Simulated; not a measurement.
{"formula": "HgInVCl6", "space_group": "C2", "property": "altermagnetism and spin splitting", "method": {"name": "r²SCAN+U+rVV10 (U = 1 eV on V)", "program": "dft", "known_error": "Its classing of a given order agreed with a second analysis for all 137 antiferromagnets in our tests, so it is as sure as the calculated order and structure."}, "notes": ["These values belong to the calculated collinear order, which may well not be the real one, and another order would have others.", "In the calculated order, spins are opposed in half of the V–V pairs at 6.27 Å and in all at 6.30 Å. The real crystal's pattern can be another.", "The values leave out spin–orbit coupling.", "The remaining notes are on the crystal's structure and ground state.", "In our tests on five chlorides and bromides, the gap in r²SCAN with a U was up to 1.5 eV too narrow.", "r²SCAN+U+rVV10 can choose the wrong magnetic order, or give one to a crystal that really has none.", "With a U, an order of the d orbitals can distort a crystal far more than it really does."], "caution": "The crystal's structure or ground state is in some doubt; see the notes after the results.", "values": {"is_altermagnet": false, "largest_spin_moment_within_a_sphere_μB": 1.76}, "structure": {"cell": {"a": 6.295, "b": 10.856, "c": 8.347, "beta": 90.68}, "sites": [["Hg", "2a", 0, 0, 0], ["In", "2b", 0, 0.3317, 0.5], ["V", "2b", 0, 0.6671, 0.5], ["Cl", "4c", 0.1368, 0.5065, 0.6708], ["Cl", "4c", 0.1685, 0.8145, 0.6692], ["Cl", "4c", 0.1906, 0.1729, 0.6672]], "relaxed_in": "r²SCAN+U+rVV10 (U = 1 eV on V)", "starting_structure": "a calculated one from the Alexandria database"}, "ground_state": {"method": "r²SCAN+U+rVV10", "program": "dft", "energy_above_hull_meV_per_atom": 116, "magnetic_order": "antiferromagnetic", "kind_of_order_is_decided_in_this_method": false}, "notes_on_the_results": {"notes": ["It isn't an altermagnet, since a translation takes one spin's atoms to the other's, which makes the two spins' bands the same at every k-point. None of the orders that were searched is one.", "The remaining notes are on the crystal's structure and ground state.", "The crystal's relaxation began in space group P312 with 9 atoms in the primitive cell, and didn't keep that symmetry.", "The magnetic order is undecided, since the lowest states are too close to rank with confidence.", "The gap depends on the order: in r²SCAN+U+rVV10 and on the same k-points, another state, with a net moment of 2.0 μB per formula unit, has a gap that is 0.11 eV narrower."]}}